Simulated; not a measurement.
{"material": "amorphous Zr₂₉Y₂₇Cu₂₂Ti₂₂", "nominal_atomic_percent": {"Cu": 22.0, "Ti": 22.0, "Y": 27.0, "Zr": 29.0}, "how_its_cells_were_made": "The learned potential PET-MAD-S 1.6 cooled 6 melts of about 100 atoms (starting temperature 1700 to 2000 K) at 13 to 16 K/ps, with its pressure corrected to DFT's, to 45% of their starting temperature, and then to 300 K in a few ps. VASP, in r²SCAN at one k-point, without spin, then relaxed each glass's atoms and volume at 0 K. So fast a quench leaves more disorder than a real glass has, and the composition may really crystallise or unmix.", "cell": "Number 3 of 6. One cell's values scatter about the glass's.", "atoms_in_the_cell": {"Cu": 22, "Ti": 22, "Y": 26, "Zr": 29}, "structure": {"method": "A learned potential's quench, relaxed in r²SCAN by VASP.", "cubic_cell_side_angstrom": 12.872, "positions_angstrom": {"Cu": [[4.87, 11.61, 0.56], [12.04, 0.38, 11.21], [4.41, 8.85, 1.42], [0.13, 1.83, 2.29], [0.88, 5.0, 10.36], [11.25, 5.24, 10.44], [7.92, 9.82, 4.64], [2.7, 12.48, 5.38], [4.66, 6.53, 6.71], [7.97, 2.55, 3.79], [2.37, 10.04, 5.28], [9.22, 6.06, 6.6], [11.03, 1.4, 0.66], [7.31, 12.12, 0.7], [8.61, 4.48, 2.56], [7.93, 9.77, 12.71], [4.06, 2.8, 1.43], [1.61, 3.75, 1.24], [8.34, 12.18, 2.99], [9.89, 6.39, 1.83], [5.42, 5.83, 11.88], [6.47, 0.13, 7.74]], "Ti": [[11.97, 7.46, 2.71], [0.39, 11.27, 6.43], [6.86, 2.96, 7.26], [0.86, 5.2, 3.21], [11.25, 9.86, 10.44], [6.9, 5.58, 7.6], [8.32, 10.91, 7.21], [12.73, 7.36, 10.45], [1.75, 1.17, 10.03], [12.8, 10.12, 4.03], [0.3, 0.05, 4.38], [3.75, 12.01, 10.94], [3.58, 8.94, 7.22], [4.59, 4.32, 8.41], [9.16, 4.49, 8.99], [7.59, 6.57, 10.24], [2.17, 3.52, 8.56], [0.03, 12.13, 8.85], [10.92, 10.21, 7.85], [2.78, 10.31, 12.81], [8.58, 1.77, 8.37], [3.19, 9.36, 9.91]], "Y": [[3.34, 3.79, 11.57], [9.38, 4.56, 12.42], [5.77, 0.9, 2.98], [12.61, 11.91, 1.5], [9.98, 7.7, 12.11], [2.26, 0.82, 0.28], [2.74, 7.22, 11.91], [1.15, 7.45, 5.47], [2.56, 2.21, 3.61], [4.7, 8.0, 4.37], [12.65, 3.02, 12.09], [6.7, 3.59, 10.48], [11.69, 2.5, 9.0], [7.06, 12.32, 10.62], [5.88, 4.33, 4.53], [8.07, 6.96, 4.0], [3.11, 11.38, 2.87], [1.84, 8.31, 2.38], [6.91, 7.11, 0.85], [5.49, 11.17, 5.5], [9.8, 9.53, 2.18], [4.32, 1.66, 6.41], [3.82, 5.56, 1.96], [9.93, 11.76, 12.47], [10.65, 8.41, 5.64], [12.37, 5.38, 7.59]], "Zr": [[9.91, 12.35, 9.14], [2.92, 11.76, 8.12], [8.5, 1.65, 1.32], [2.78, 4.73, 5.85], [2.41, 6.55, 8.51], [12.84, 9.0, 0.05], [10.02, 7.4, 8.79], [11.27, 3.91, 2.19], [12.81, 6.01, 0.38], [12.8, 3.12, 5.12], [4.61, 1.44, 9.5], [5.17, 7.31, 9.43], [10.54, 1.21, 3.59], [11.14, 0.64, 6.48], [8.23, 9.46, 9.86], [5.47, 9.34, 11.77], [0.89, 11.1, 11.12], [6.52, 10.15, 2.3], [8.11, 0.63, 5.61], [11.16, 5.55, 4.57], [7.24, 8.31, 7.02], [1.18, 1.27, 7.07], [0.69, 9.09, 8.27], [5.65, 10.45, 8.58], [10.2, 11.29, 4.9], [9.47, 3.45, 5.97], [6.48, 3.85, 1.09], [9.35, 1.71, 11.16], [5.58, 1.18, 12.67]]}}, "density": {"method": "The volume that VASP's r²SCAN gave after the learned potential's quench.", "known_error": "Against 31 measured amorphous metals it was 3% high on average, and its root-mean-square error in a change was 9%.", "g_per_cm3": 5.77}, "resistivity": {"method": "Calculated by the Kubo–Greenwood formula, in r²SCAN without spin, by our plane-wave PAW DFT code, at 500 eV on a shifted 3×3×3 mesh. The formula's delta function is broadened to a half-width of 0.1 eV at 1/e of its height. The conductivity is averaged over the axes. The structure is VASP's relaxed one, with no thermal motion, so the temperature enters only by the Fermi function. Spin–orbit coupling, localisation beyond the cell, and a real sample's impurities, voids and surfaces are left out.", "known_error": "It narrowly missed our bar on 93 measured amorphous metals with under 40% of Mn, Fe and Co. It was about 10% low on average, and the root-mean-square error of the logarithm was 26% (32% among films), against 53% for one constant. By a split made afterwards, the 71 that are based on transition metals give 21% against 28%, with 83% of clearly different pairs in the right order, where our bar is 85%. All ten that measure over 300 µΩ cm came out at 0.4 to 0.7 of that. Only one of the 93 held nitrogen, and none was a boride or phosphide of an early transition metal.", "cautions": ["Some of these results are doubtful; see the notes after them."], "at_300_k_microohm_cm": 204.0, "at_other_broadenings_microohm_cm": {"0.05 eV": 208.0, "0.2 eV": 195.0, "0.4 eV": 178.0}, "notes_on_the_results": {"cautions": ["In this cell, the program found no broadening at which the conductivity is level at 300 K.", "The ten checked alloys that were calculated at over 200 µΩ cm came out at 0.5 to 1.4 of their measured values, and mostly too low."]}}, "density_of_states": {"method": "Our sums over the same levels, in r²SCAN without spin, by our plane-wave PAW DFT code, each broadened by exp(−x²/s²) with s = 0.15 eV, and counting both spins.", "known_error": "It wasn't checked against measurements. A measured Sommerfeld coefficient is larger than the bare one, by the electrons' coupling to vibrations and spins.", "at_the_fermi_level_per_ev_and_atom": 1.1}, "run_times": ["r²SCAN ground state and Kubo–Greenwood sums in our DFT code (99 atoms): 435 s on 16 vCPUs (AMD EPYC)."]}